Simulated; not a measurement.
{"formula": "AgBr", "space_group": "Fm-3m", "property": "the optical frequencies, with the atoms that move in each", "method": {"name": "lattice dynamics at Γ, starting from the crystal as relaxed in vdW-DF-cx", "program": "VASP 6.6.1", "run_in": "vdW-DF-cx", "as_run": ["VASP calculated the vibrations at Γ from displacements in vdW-DF-cx, for the relaxed crystal."], "in_general": "The harmonic frequencies at the zone centre of the primitive cell are calculated in the ground state's own method and magnetic order, for a metal or an insulator. They leave out the longitudinal shift, anharmonicity and the rest of the zone, so they can't show that a crystal is stable. Against 15 or more crystals' measurements, r²SCAN's and HSE06's highest frequency was typically 2 or 3% off, more if soft. Our DFT code gives the force constants, or VASP the forces on displaced atoms, from which our own scripts take them. The scripts impose the crystal's symmetry and the acoustic sum rule, and find the modes."}, "notes": ["VASP calculated the vibrations at Γ from displacements in vdW-DF-cx, for the relaxed crystal."], "structure": {"cell": {"a": 5.708}, "sites": [["Ag", "4a", 0, 0, 0], ["Br", "4b", 0.5, 0.5, 0.5]], "relaxed_in": "vdW-DF-cx", "starting_structure": "a measured one from the Crystallography Open Database"}, "values": {"lowest_optical_vibration_at_Γ_in_cm⁻¹": 91, "highest_vibration_at_Γ_without_the_longitudinal_shift_in_cm⁻¹": 91}, "notes_on_the_results": {"notes": ["Optical vibrations at Γ in cm⁻¹: 91 (×3). Its kinetic energy is 57% Br and 43% Ag. In a polar crystal these are the transverse frequencies.", "Each element's frequency in cm⁻¹, if one of its atoms moved in every primitive cell, all in step, with the other atoms held, as a root mean square over sites and directions: Ag 59 and Br 69. The root mean square of all the frequencies at Γ, with the three acoustic ones as zero, is 64 cm⁻¹."]}, "run_times": {"this_calculation": ["VASP, vdW-DF-cx forces in one displaced cell for Γ phonons, 2 runs (2 atoms, 7×7×7 k-mesh): 17 to 25 s each on 16 vCPUs (AMD EPYC)."]}}